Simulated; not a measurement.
{"formula": "YbTl3", "space_group": "Pm-3m", "property": "optical response and colour of a metal", "method": {"name": "r²SCAN", "program": "dft", "known_error": "In our tests on 21 metals, its reflectance near 633 nm missed the measured one by 4 percentage points in the median, but by 19 to 28 in copper, TiN and AuAl₂, and in an earlier test by 38 in VN."}, "notes": ["The spectrum is that of independent particles, without local fields or spin–orbit coupling. The free electrons' damping isn't calculated, but taken as 0.1 eV. The transitions between bands are smeared by 0.1 eV, and their lifetimes, which would smooth peaks and dips, are left out.", "A reflectance is a flat surface's at normal incidence, and the colour is that of its mirror reflection in daylight. They and ε are means over polarisations. The film is free-standing and has that mean ε, and the sunlight is AM1.5G. The sphere is far smaller than the wavelength, and a value for a range is a mean over photon energy.", "Correlation, which makes the electrons of a narrow f band heavier, is left out, so the real plasma energies are probably lower. r²SCAN misplaces the f levels of Yb, so the transitions from or to them are unreliable.", "The lowest plasmon is taken as the first energy at which ε₁ rises through zero with an ε₂ under 2, or under 5 if that zero is sharp. The strongest peak of energy loss can lie far higher. Over 8 eV ε₁ often grazes zero, so the plasmon can be many eV wide, and another zero could have counted. Its energy hasn't been tested against measurement.", "The remaining notes are on the crystal's structure and ground state.", "r²SCAN binds trivalent Yb too weakly, by about 0.6 eV for each Yb atom beyond its usual error, and divalent YbCl₂ by 0.4, in our tests against measurement. It also puts Yb's filled 4f levels too high, which narrows the gap of a compound of divalent Yb or closes it."], "caution": "The crystal's structure or ground state is in some doubt; see the notes after the results.", "structure": {"cell": {"a": 4.766}, "sites": [["Yb", "1a", 0, 0, 0], ["Tl", "3c", 0, 0.5, 0.5]], "relaxed_in": "r²SCAN", "starting_structure": "a calculated one from the Materials Project"}, "values": {"unscreened_plasma_energy_of_free_electrons_eV": 6.99, "lowest_plasmon_eV": 10.48, "interband_onset_eV": null, "reflectance_percent": {"450 nm": 77, "550 nm": 84, "633 nm": 87, "650 nm": 87}, "permittivity_at_633_nm": {"ε1": -25, "ε2": 10}, "interband_ε2": {"0.5 eV": 131, "0.75 eV": 97, "1 eV": 45, "1.25 eV": 33, "1.5 eV": 21, "2 eV": 8.7, "3 eV": 4.2, "5 eV": 5.3}, "plasmonic_quality_−ε1/ε2_at_633_nm": 2.4, "colour_CIELAB": {"L*": 93, "a*": 0, "b*": 5, "C*": 5}, "sunlight_absorbed_by_an_opaque_piece_percent": 16, "daylight_through_a_10_nm_film_percent": 31, "absorption_of_a_small_sphere_in_water_um2_per_um3": {"400 to 700 nm": 15, "700 to 1350 nm": 1.6}, "mean_interband_ε2_from_800_to_2500_nm": 62}, "ground_state": {"method": "r²SCAN", "program": "dft", "energy_above_hull_meV_per_atom": 0, "magnetic_order": "none"}, "notes_on_the_results": {"notes": ["With the transitions between bands, the lowest plasmon lies at 10.48 eV, where the mean ε₁ rises through zero and ε₂, with the free electrons' part, is 0.56.", "Up to 8 eV, the mean ε₂ of the transitions between bands has local peaks of 139 at 0.6 eV and 6.7 at 4.5 eV. It is already over 1 at 0.3 eV, the lowest energy that is looked at, so no onset is given. A clear window, in which it stays under 1 just above the plasmon, is looked for only where the plasmon lies under 5 eV.", "Between 0.5 and 5 eV, a small sphere of it in water absorbs with its most prominent peak at 3.72 eV, where its cross-section for each volume is 100 μm² per μm³ and ε is −3.3 + 4.0i. The sphere's plasmon needs ε₁ near −3.5 and a small ε₂.", "The remaining notes are on the crystal's structure and ground state.", "Learned potentials relaxed some other structures of this formula and put them higher, and DFT didn't calculate them, so one may still be lower.", "Spin–orbit coupling takes the ground state's density of states at the Fermi level from 0.65 to 0.79 per eV per atom."]}, "run_times": {"this_property": ["r²SCAN single point with independent-particle optics (4 atoms, 9×9×9 k-mesh, 36 empty bands): 1.8 min on 4 vCPUs (AMD EPYC)."]}}